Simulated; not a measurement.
{"molecule": "GeH(NMe2)2", "what": "The cross section and rate for the ionisation of bis(dimethylamido)hydridogermanium by electrons, with its polarisability, in the gas", "formula": "C4H13GeN2", "ligands": {"NMe2": "dimethylamido"}, "about": "Each species is calculated as one molecule in vacuum, in its lowest form found. Molecules are chosen to fill series, and some have never been made.", "series": ["The ions of MH(NMe2)2, in the gas", "The ions of Ge(NMe2)2X, in the gas", "The ions of GeHX2, in the gas", "The ions of GeHₙ(NMe2)2, in the gas", "The ions of GeH₃₋ₙ(NMe2)ₙ, in the gas", "The ions of GeH(NMe2)ₙ, in the gas"], "method": {"structure": "The lowest form found of the neutral, a doublet, from starts that the learned potential OrbMol-v2 proposed. It was relaxed in ωB97X-D3(BJ), in PySCF.", "cross_section": "The binary-encounter-Bethe (BEB) model of Kim and Rudd (Phys. Rev. A 50, 3954), a formula with no fitted constant, on the binding and kinetic energies of Hartree–Fock orbitals from PySCF 2.15.1. Those are in def2-TZVP. The level with the largest share (97%) of the orbital that ωB97X-D3(BJ)'s ion lacks is moved to ωB97M-V's vertical ionisation energy, as is any that lies above that, and the others keep Hartree–Fock's energies, which are often too deep. The rates depend strongly on those levels, so they're rougher than the peak. It's the total over all the ions that a collision gives, but leaves out excitation followed by autoionisation. Orbitals of like energies are listed together. Atoms beyond Ne have that basis uncontracted, and SBKJC core potentials, after Huo and Kim (Chem. Phys. Lett. 319, 576). Ionisation from those cores is left out.", "on_G₀W₀'s_levels": "The same sum, on ωB97X-D3(BJ)'s orbitals in that basis, with their binding energies from PySCF's G₀W₀ (density-fitted, by analytic continuation), and with no level moved. Each estimates a band of the photoelectron spectrum, without spin–orbit coupling, though beyond about 20 eV a real band often breaks up into satellites. Levels that DFT puts deeper than 40 eV only keep DFT's energies, and are marked so. A level's make-up is Löwdin's, in the free atoms' orbitals. Each spin has levels of its own, which only roughly stand for the ion's multiplets.", "dipole_and_polarisability": "ωB97M-V without its VV10 term, in PySCF, with all electrons in x2c-TZVPPall and diffuse functions. The polarisability is the electronic part alone, from the dipole in small static fields."}, "checks_against_measurements": ["On 13 measured peak cross sections of main-group molecules (etchants, CO2 and halides of Si, Ga, Ge and Sn), BEB on Hartree–Fock's levels is off by a mean of 1.54 Å² (20.6%), and it misses the limits that were set beforehand (20% in values, 50% in their differences, and 85% of those with the right sign). Its mean signed error is -9.8%, and its largest is 3.71 Å². Its differences between related molecules are 38% off, and 10 of the 11 that are clearly not zero have the right sign. On those 13, BEB on G₀W₀'s levels is off by 22.7%, and misses the limits too. On 7 more (alcohols, oxides of nitrogen and C2H2), which are too few to judge, the two are off by 12.5% and 20.6%, or 16.1% and 19.5% with a rough value for SiMe4.", "The rates, and the cross sections away from the peak, aren't checked.", "On 240 measured photoelectron bands up to 20 eV, of 50 small closed-shell molecules with no metal (matched in order), G₀W₀ is off by a mean of 0.24 eV (1.6%) and at most 1.0 eV, which passes the limit of 3% that was set beforehand. On 58 measured first bands of closed shells, many with heavy atoms, G₀W₀ is off by a mean of 0.15 eV (1.3%) and at most 0.5 eV, which passes the limit of 3% that was set beforehand. Radicals' aren't checked.", "On 16 measured polarisabilities (of hydrides, halides, three metallocenes and OsO4), ωB97M-V is off by a mean of 0.31 Å³ (3.6%), which passes the limit of 6% that was set beforehand, as do its trends. It had no case like this one, so this counts as unchecked."], "vertical_ionisation_energy_eV": {"ωB97M-V": 6.77, "PBE0-D3(BJ)": 6.62, "r²SCAN-D4": 6.5, "B2GP-PLYP-D3(BJ)": 6.53, "CCSD(T)": 6.55}, "Hartree–Fock_orbitals_[binding_eV,kinetic_eV,electrons]": [[7.9, 29.4, 1, "moved to the ionisation energy"], [8.9, 40.1, 1], [9.6, 35.7, 1], [9.8, 42.4, 1], [11.0, 29.7, 1], [12.2, 29.6, 1], [12.5, 35.7, 2], [12.8, 29.1, 1], [13.8, 33.4, 4], [14.6, 27.4, 4], [15.0, 24.7, 1], [15.4, 24.6, 1], [16.1, 34.6, 2], [16.4, 31.1, 2], [16.7, 27.1, 3], [17.1, 27.1, 3], [18.8, 26.2, 1], [19.3, 25.6, 1], [22.4, 38.8, 2], [23.2, 33.6, 2], [25.7, 36.8, 4], [32.1, 46.2, 3], [32.6, 45.7, 1], [306.0, 436.0, 8], [422.8, 601.9, 4]], "BEB_cross_section_Å²": {"8 eV": 0.22, "10 eV": 0.681, "12 eV": 1.43, "15 eV": 3.04, "20 eV": 7.04, "30 eV": 13.2, "50 eV": 18.2, "70 eV": 19.2, "100 eV": 18.6, "200 eV": 14.7, "500 eV": 8.54, "1000 eV": 5.16}, "its_peak": {"eV": 73, "Å²": 19.2}, "BEB_rate_coefficient_for_Maxwellian_electrons_m³_per_s": {"kT = 2 eV": {"value": 9.1e-16, "with_the_methods'_highest_and_lowest_ionisation_energies": [9.1e-16, 1e-15]}, "kT = 3 eV": {"value": 5.2e-15, "with_the_methods'_highest_and_lowest_ionisation_energies": [5.2e-15, 5.6e-15]}, "kT = 5 eV": {"value": 2.8e-14, "with_the_methods'_highest_and_lowest_ionisation_energies": [2.8e-14, 2.9e-14]}, "kT = 10 eV": {"value": 1.4e-13, "with_the_methods'_highest_and_lowest_ionisation_energies": [1.4e-13, 1.4e-13]}}, "on_G₀W₀'s_levels": {"G₀W₀_levels_[binding_eV,kinetic_eV,electrons,make-up]": [[7.0, 31.1, 1, "38% N 2p, 32% Ge 4p"], [8.1, 42.0, 1, "72% N 2p"], [8.6, 43.5, 1, "71% N 2p, 20% H 1s"], [8.9, 34.1, 1, "53% N 2p"], [9.8, 30.0, 1, "38% N 2p, 30% Ge 4p"], [11.6, 33.3, 2, "32% N 2p, 29% H 1s"], [11.7, 37.9, 1, "38% N 2p, 24% C 2p"], [11.9, 29.3, 1, "36% H 1s, 25% N 2p"], [13.1, 33.8, 4, "54% C 2p, 34% H 1s"], [13.8, 28.0, 4, "59% C 2p, 38% H 1s"], [14.3, 25.3, 2, "42% C 2p, 34% H 1s"], [14.9, 35.4, 2, "48% C 2p, 29% N 2p"], [15.3, 29.8, 4, "49% C 2p, 24% H 1s"], [15.4, 26.7, 2, "50% C 2p, 24% H 1s"], [15.8, 28.1, 2, "46% C 2p, 25% N 2p"], [17.4, 27.4, 2, "26% C 2p, 24% H 1s"], [20.0, 40.1, 2, "32% H 1s, 24% C 2s"], [20.6, 32.9, 2, "25% H 1s, 22% C 2s"], [22.8, 38.0, 4, "48% C 2s, 31% H 1s"], [27.4, 46.8, 4, "44% N 2s, 24% C 2s"], [280.1, 435.5, 8, "99% C 1s", "DFT's"], [391.8, 601.4, 4, "100% N 1s", "DFT's"]], "BEB_cross_section_Å²": {"8 eV": 0.162, "10 eV": 0.873, "12 eV": 1.84, "15 eV": 3.98, "20 eV": 8.78, "30 eV": 15.6, "50 eV": 20.9, "70 eV": 21.8, "100 eV": 20.9, "200 eV": 16.3, "500 eV": 9.4, "1000 eV": 5.66}, "its_peak": {"eV": 70, "Å²": 21.8}, "BEB_rate_coefficient_for_Maxwellian_electrons_m³_per_s": {"kT = 2 eV": 1.1e-15, "kT = 3 eV": 6.5e-15, "kT = 5 eV": 3.5e-14, "kT = 10 eV": 1.6e-13}, "agreement": "Its first level, at 6.98 eV, is 3% above ωB97M-V's vertical ionisation energy. Its peak is 13% above that on Hartree–Fock's levels, and its rate at kT = 3 eV is 25% above theirs."}, "in_ωB97M-V": {"dipole_moment_D": 0.7, "mean_polarisability_Å³": 16.7}, "atoms_in_ωB97X-D3(BJ)_Å": "Ge 0.000 0.000 0.000; H -0.951 0.821 -0.932; C 2.132 -1.801 -0.580; N 1.285 -0.741 -1.095; C 1.056 -0.847 -2.524; H 1.728 -2.811 -0.796; H 2.247 -1.714 0.511; H 3.142 -1.744 -1.029; H 2.012 -0.751 -3.073; H 0.604 -1.817 -2.815; H 0.393 -0.040 -2.870; C 2.250 1.113 1.419; N 0.855 1.260 1.058; C 0.059 1.925 2.071; H 2.679 2.105 1.655; H 2.409 0.467 2.307; H 2.815 0.695 0.573; H -0.988 2.016 1.737; H 0.444 2.946 2.247; H 0.059 1.394 3.044", "run_times": ["ωB97X-D3(BJ) relaxations of a neutral species, with its vibrations, and its single points in four functionals and with spin–orbit coupling, and its ions at that structure, its Hartree–Fock orbitals and its dipole in small fields, in PySCF (20 atoms): 1,585 s on 8 vCPUs (AMD EPYC).", "ωB97X-D3(BJ) single points of a neutral and its cation, with the neutral's Hartree–Fock orbitals and G0W0 levels, in PySCF (20 atoms): 294 s on 8 vCPUs (AMD EPYC)."]}